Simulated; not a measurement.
{"subject": "Diffusion of one Nb adatom at a close-packed step of Mo(110)", "series": ["Adatoms at a close-packed step of Mo(110), in which the adatom changes", "Nb adatoms at a close-packed step of metals' bcc (110) faces, in which the substrate's metal changes"], "substrate": "The cell has Mo₈₀ and one adatom, in 10.89 × 11.76 Å at 90°, and is 24.7 Å high. It was cut from the bcc crystal (a = 3.143 Å in r²SCAN+rVV10), with close-packed rows along x, and its lowest 40 atoms are held. The slab is the vicinal (5 4 1) face, whose straight steps have no kinks and lie only four or five rows apart. The clean slab was relaxed in each semilocal method, also from one random shake, which found nothing lower by over 0.02 eV. No other reconstruction was tried, whatever the real face does.", "method": {"r²SCAN+rVV10": "Plane-wave PAW in the DFT code, with a cutoff of 450 eV (the middle of a smooth one), 3 × 3 k-points centred on Γ, Gaussian smearing of 0.15 eV extrapolated to zero, and a dipole correction. Sites and saddles were run without spin, unless a test of each found a lower magnetic state. Each site and saddle is converged to 0.03 eV/Å on DFT's own forces, and each saddle's DFT curvature along its path is negative or nearly zero, unless a doubt says otherwise. Forces had an SCF tolerance of 1e-6 eV an atom, which is looser than the default. Each energy had the default, and the program's search for lower electronic states. In a magnetic slab that search keeps the order of the slab's moments.", "PBEsol": "Converged in the same way at its own lattice constant (-0.4%), with a cutoff of 420 eV. Its points began at r²SCAN+rVV10's, and it had no search of its own for other sites or paths.", "RPBE": "Converged in the same way at its own lattice constant (+1.0%), with a cutoff of 420 eV. Its points began at r²SCAN+rVV10's, and it had no search of its own for other sites or paths.", "search": "The learned potential PET-MAD-S v1.6.0 and then PET-OMAD-S v1.0.0, corrected to this case's 36 r²SCAN+rVV10 points, proposed the structures. From 24 unlike places it found 4 sites and traced 3 paths between sites, and 2 exchanges with one surface atom, of which DFT followed the lowest if it came within about 0.6 eV of the hops. Every energy here is DFT's, but which sites a saddle joins, and the stability of each point in other directions, rest on that corrected potential.", "left_out": "The energies have no zero-point or thermal part, and no spin–orbit coupling. The cell is neutral, and the surface has no defects but those named."}, "known_errors": ["Against 5 measured barriers along steps, r²SCAN+rVV10's median error is 35% (0.27 eV), and against 10 measured Ehrlich–Schwoebel barriers it is 0.15 eV (120% of their mean size), with 0.68 eV the worst. PBEsol's are 39% and 136%, and RPBE's 30% and 98%. Always guessing the median measured value would err by 18% and 0.05 eV (44%), so both miss our marks. It was noticed afterwards that one measured descent probably counts from a trap at the step's brink. Counted so, r²SCAN+rVV10's median error falls to 0.10 eV (85%), which still misses. Real steps have kinks, at which descent can be easier. On flat faces, mostly of metals, r²SCAN+rVV10's barriers have a median error of 26% against 87 measurements, which misses our mark of 20%.", "Against 26 measured adsorption energies of metal atoms, nearly all on metals, r²SCAN+rVV10's median error is 26% (0.53 eV; always guessing the measured median gives 15%), and it binds too strongly in 21. That misses our mark of 10%.", "A harder search from other starts, begun on another potential, was made for 7 random cases of this sort (1 slower one had not ended, and may do worse). It changed none of 27 barriers by over 0.03 eV, and 1 more had a value in only one of the searches. Rearranged structures are only met by chance, and it met one over 0.1 eV below the usual search's lowest in none of those cases.", "In 4 random cases at steps, one more layer with a finer k-mesh and more vacuum changed barriers by a mean of 0.02 eV (4% of their mean size) and at most 0.05 eV, and adsorption energies by a mean of 0.01 eV (1% or less of their mean size) and at most 0.01 eV. It changed one case's Ehrlich–Schwoebel barriers by more, from +0.09 to -0.06 eV by a hop, and from -0.07 to -0.16 by exchange. Wider terraces weren't tried. "], "meanings": "An adsorption energy is from the clean slab and the free atom, and is negative where the atom binds. The terrace's hop runs along the step, between the first and second rows behind the edge's own. A barrier for descending counts from the lowest site at the brink, or from the terrace's if the brink has none. An Ehrlich–Schwoebel barrier is the descent's saddle less that of the terrace's hop. In an exchange the adatom takes the place of an atom of the edge, and pushes it out to the step's foot. Exchange on the terrace and along the foot isn't covered, though on some (100) faces it is the terrace's easier move.", "doubts": ["Some of these results are doubtful; see the notes after them."], "energies_eV": {"barrier for hopping on the terrace": {"r²SCAN+rVV10": 0.473, "PBEsol": 0.489, "RPBE": 0.457}, "barrier for hopping along the step's foot": {"r²SCAN+rVV10": 0.573, "PBEsol": 0.57, "RPBE": 0.549}, "barrier for descending by a hop": {"r²SCAN+rVV10": 1.565, "PBEsol": 1.545, "RPBE": 1.435}, "Ehrlich–Schwoebel barrier, by a hop": {"r²SCAN+rVV10": 1.533, "PBEsol": 1.445, "RPBE": 1.371}, "barrier for descending by exchange": {"r²SCAN+rVV10": 0.717, "PBEsol": 0.646, "RPBE": 0.687}, "Ehrlich–Schwoebel barrier, by exchange": {"r²SCAN+rVV10": 0.684, "PBEsol": 0.546, "RPBE": 0.623}, "energy at the step's foot, from the terrace": {"r²SCAN+rVV10": -0.857, "PBEsol": -0.885, "RPBE": -0.721}, "adsorption energy at the step's foot": {"r²SCAN+rVV10": -6.794, "PBEsol": -7.681, "RPBE": -6.372}}, "agreement_between_methods": ["The barrier for hopping along the step's foot spans 0.024 eV among these 3 methods, or 4% of their mean size.", "The adsorption energy at the step's foot spans 1.309 eV among these 3 methods, or 19% of their mean size.", "Of descent by a hop and descent by exchange, descent by exchange is lower in r²SCAN+rVV10, PBEsol and RPBE.", "They agree on the sign of each energy that more than one of them gives."], "rates_per_second": {"about": "At 25, 100, 250 and 400 °C, for crossing one copy of that saddle from the site that its barrier counts from, by transition-state theory with no tunnelling or recrossing. Every method takes r²SCAN+rVV10's prefactors, which treat the adatom alone, on a held slab, as a quantum harmonic oscillator. The prefactors haven't been checked against measurements, and an error of 0.1 eV in a barrier changes a rate 49-fold at 25 °C and 5.6-fold at 400 °C.", "hopping on the terrace": {"prefactor": "1.8e12, 1.8e12, 1.8e12, 1.8e12 (from vibrations of 1.6, 3.6 and 6.8 THz at the site, and 3.3 and 6.8 THz across the saddle)", "r²SCAN+rVV10": "1.8e4, 7.3e5, 5.0e7, 5.1e8", "PBEsol": "9.7e3, 4.4e5, 3.5e7, 3.9e8", "RPBE": "3.4e4, 1.2e6, 7.1e7, 6.8e8", "fastest_over_slowest": "3.5, 2.7, 2, 1.7"}, "hopping along the step's foot": {"prefactor": "2.9e12, 2.8e12, 2.8e12, 2.8e12 (from vibrations of 2.5, 3.5 and 6.2 THz at the site, and 3.0 and 6.2 THz across the saddle)", "r²SCAN+rVV10": "5.9e2, 5.2e4, 8.6e6, 1.5e8", "PBEsol": "6.6e2, 5.7e4, 9.1e6, 1.5e8", "RPBE": "1.5e3, 1.1e5, 1.5e7, 2.2e8", "fastest_over_slowest": "2.5, 2.1, 1.7, 1.5"}, "descending by a hop": {"prefactor": "2.8e12, 2.8e12, 2.8e12, 2.8e12 (from vibrations of 2.1, 3.2 and 6.5 THz at the site, and 2.7 and 5.9 THz across the saddle)", "r²SCAN+rVV10": "1.0e-14, 2.1e-9, 2.4e-3, 5.4e0", "PBEsol": "2.2e-14, 3.8e-9, 3.7e-3, 7.6e0", "RPBE": "1.6e-12, 1.2e-7, 4.2e-2, 5.0e1", "fastest_over_slowest": "1.6e2, 57, 18, 9.4"}, "descending by exchange": {"prefactor": "1.8e12, 1.8e12, 1.8e12, 1.8e12 (assumed to be that for hopping on the terrace, so these rates may be tenfold off or more)", "r²SCAN+rVV10": "1.4e0, 3.7e2, 2.2e5, 7.6e6", "PBEsol": "2.2e1, 3.4e3, 1.1e6, 2.6e7", "RPBE": "4.4e0, 9.4e2, 4.3e5, 1.3e7", "fastest_over_slowest": "16, 9.1, 4.8, 3.4"}}, "sites_and_saddles_in_r²SCAN+rVV10": {"terrace site": {"nearest_neighbours_A": "1 Mo at 2.46, 1 Mo at 2.48, 1 Mo at 2.78, 1 Mo at 2.90", "distance_beyond_the_edge's_row_A": -3.82, "height_over_the_edge's_row_A": 1.99, "most_displaced_atom_of_the_slab": "Mo, by 0.11 Å", "adatom's_Bader_charge_e": 0.32, "adatom's_Hirshfeld_moment_muB": 0.0, "cell's_moment_muB": 1.04, "change_in_the_work_function_eV": -0.42, "atoms_around_the_adatom_A": "Nb 0.00 0.00 0.00; Mo 0.96 0.84 -2.10; Mo -0.86 -1.68 -1.62; Mo -1.76 0.84 -1.98; Mo 1.85 -1.62 -1.53; Mo 0.03 -0.85 -3.98"}, "saddle on the terrace": {"energy_over_the_terrace_site_eV": 0.473, "nearest_neighbours_A": "1 Mo at 2.41, 1 Mo at 2.42", "distance_beyond_the_edge's_row_A": -3.76, "height_over_the_edge's_row_A": 2.01, "most_displaced_atom_of_the_slab": "Mo, by 0.12 Å", "adatom's_Bader_charge_e": 0.35, "adatom's_Hirshfeld_moment_muB": -0.01, "cell's_moment_muB": 1.02, "change_in_the_work_function_eV": -0.39, "adatom's_rough_share_of_the_motion_along_the_path": 0.94, "atoms_around_the_adatom_A": "Nb 0.00 0.00 0.00; Mo -0.48 0.96 -2.16; Mo 0.41 -1.71 -1.66; Mo 2.19 0.85 -2.05; Mo -2.24 -1.55 -1.58; Mo 3.14 -1.61 -1.60; Mo -3.21 0.91 -2.07"}, "site at the brink": {"energy_over_the_terrace_site_eV": 0.441, "nearest_neighbours_A": "2 Mo at 2.46, 1 Mo at 2.65", "distance_beyond_the_edge's_row_A": -1.37, "height_over_the_edge's_row_A": 1.94, "most_displaced_atom_of_the_slab": "Mo, by 0.10 Å", "adatom's_Bader_charge_e": 0.31, "adatom's_Hirshfeld_moment_muB": 0.0, "cell's_moment_muB": 1.13, "change_in_the_work_function_eV": -0.38, "atoms_around_the_adatom_A": "Nb 0.00 0.00 0.00; Mo -0.64 -1.75 -1.60; Mo 1.14 0.75 -2.05; Mo -1.61 0.79 -1.95; Mo 2.04 -1.71 -1.58; Mo 0.19 -0.95 -3.91; Mo -3.38 -1.68 -1.63; Mo 0.18 3.27 -2.49"}, "saddle of the descent by a hop": {"energy_over_the_terrace_site_eV": 2.006, "nearest_neighbours_A": "1 Mo at 2.32, 1 Mo at 2.34", "distance_beyond_the_edge's_row_A": 0.58, "height_over_the_edge's_row_A": 1.73, "most_displaced_atom_of_the_slab": "Mo, by 0.11 Å", "adatom's_Bader_charge_e": 0.3, "adatom's_Hirshfeld_moment_muB": 0.01, "cell's_moment_muB": 1.19, "change_in_the_work_function_eV": -0.34, "adatom's_rough_share_of_the_motion_along_the_path": 0.95, "atoms_around_the_adatom_A": "Nb 0.00 0.00 0.00; Mo 1.41 0.29 -1.82; Mo -1.51 0.25 -1.78; Mo 0.35 2.74 -2.17; Mo 0.35 -1.56 -3.50; Mo -0.51 1.01 -4.04; Mo -2.37 2.76 -2.18"}, "saddle of the descent by exchange": {"energy_over_the_terrace_site_eV": 1.158, "nearest_neighbours_A": "1 Mo at 2.33, 1 Mo at 2.55, 1 Mo at 2.61, 1 Mo at 2.78", "distance_beyond_the_edge's_row_A": -0.88, "height_over_the_edge's_row_A": 1.34, "most_displaced_atom_of_the_slab": "Mo, by 0.90 Å, with its neighbours 1 Nb at 2.33, 1 Mo at 2.39 Å", "adatom's_Bader_charge_e": 0.26, "adatom's_Hirshfeld_moment_muB": 0.0, "cell's_moment_muB": 1.03, "change_in_the_work_function_eV": -0.3, "adatom's_rough_share_of_the_motion_along_the_path": 0.28, "atoms_around_the_adatom_A": "Nb 0.00 0.00 0.00; Mo -0.60 -2.01 -1.02; Mo 1.37 1.48 -1.57; Mo -1.50 1.47 -1.55; Mo 2.26 -1.17 -1.12; Mo 0.30 -0.40 -3.23; Mo -3.23 -1.11 -1.15; Mo -2.37 -0.37 -3.32"}, "site at the step's foot": {"energy_over_the_terrace_site_eV": -0.857, "nearest_neighbours_A": "1 Mo at 2.48, 1 Mo at 2.67, 1 Mo at 2.75, 1 Mo at 2.92", "distance_beyond_the_edge's_row_A": 2.61, "height_over_the_edge's_row_A": -0.05, "most_displaced_atom_of_the_slab": "Mo, by 0.09 Å", "adatom's_Bader_charge_e": 0.36, "adatom's_Hirshfeld_moment_muB": 0.01, "cell's_moment_muB": 1.15, "change_in_the_work_function_eV": -0.19, "atoms_around_the_adatom_A": "Nb 0.00 0.00 0.00; Mo 0.73 0.80 -2.23; Mo -1.11 -1.70 -1.74; Mo -1.09 2.49 -0.41; Mo 1.60 -1.73 -1.72; Mo -2.03 0.77 -2.11; Mo 1.59 2.55 -0.42; Mo 3.43 0.79 -2.14"}, "saddle along the step's foot": {"energy_over_the_terrace_site_eV": -0.284, "nearest_neighbours_A": "1 Mo at 2.44, 1 Mo at 2.60, 1 Mo at 2.63", "distance_beyond_the_edge's_row_A": 2.52, "height_over_the_edge's_row_A": -0.06, "most_displaced_atom_of_the_slab": "Mo, by 0.17 Å", "adatom's_Bader_charge_e": 0.38, "adatom's_Hirshfeld_moment_muB": 0.0, "cell's_moment_muB": 1.05, "change_in_the_work_function_eV": -0.13, "adatom's_rough_share_of_the_motion_along_the_path": 0.95, "atoms_around_the_adatom_A": "Nb 0.00 0.00 0.00; Mo -0.41 0.75 -2.28; Mo 0.52 -1.86 -1.73; Mo 0.53 2.55 -0.34; Mo 2.31 0.70 -2.08; Mo -2.18 -1.79 -1.70; Mo -2.17 2.47 -0.40; Mo -3.11 0.68 -2.08; Mo 3.21 2.47 -0.38; Mo 3.24 -1.79 -1.72"}}, "clean_surface": {"work_function_eV": {"r²SCAN+rVV10": 4.47, "PBEsol": 4.47, "RPBE": 4.2}, "largest_Hirshfeld_moment_of_an_atom_muB": {"r²SCAN+rVV10": 0.27, "PBEsol": 0.0, "RPBE": 0.0}}, "free_atom": {"moment_muB": {"r²SCAN+rVV10": 5.0, "PBEsol": 5.0, "RPBE": 5.0}, "has_fractional_occupations_in": ["PBEsol"]}, "notes_on_the_results": {"doubts": ["The clean slab is magnetic in r²SCAN+rVV10 (up to 0.27 μB on an atom), but not in PBEsol and RPBE. That magnetism may be an error of the functional, which its values then carry."]}, "run_times": ["r²SCAN+rVV10 relaxation of a bulk metal in the DFT code (1 atoms): 9 s on 8 vCPUs (AMD EPYC).", "r²SCAN+rVV10 relaxation of a clean slab (80 atoms): 1,062 s on 16 vCPUs (AMD EPYC).", "search for sites and paths on the learned potential PET-MAD-S v1.6.0 (81 atoms): 224 s on 8 vCPUs (Intel Xeon).", "r²SCAN+rVV10 single points that steer the search in the DFT code, 6 runs (81 atoms): 88 to 4,124 s each on 16 vCPUs (AMD EPYC, Intel Xeon).", "search for sites and paths on the learned potential PET-OMAD-S v1.0.0, corrected to the DFT points so far, 3 runs (81 atoms): 281 to 505 s each on 8 vCPUs (AMD EPYC).", "r²SCAN+rVV10 points that settle a minimum, and its search for lower states, in the DFT code, 3 runs (81 atoms): 2,005 to 6,591 s each on 16 vCPUs (AMD EPYC, Intel Xeon).", "r²SCAN+rVV10 points that settle a saddle, and its search for lower states, in the DFT code, 4 runs (81 atoms): 1,482 to 4,304 s each on 16 vCPUs (AMD EPYC, Intel Xeon).", "r²SCAN+rVV10 single point of a clean slab, with the search for lower states, in the DFT code (80 atoms): 1,233 s on 16 vCPUs (AMD EPYC).", "r²SCAN+rVV10 states of a free atom in the DFT code (1 atoms): 89 s on 8 vCPUs (AMD EPYC).", "r²SCAN+rVV10 single points for the adatom's vibrations in the DFT code, 6 runs (81 atoms): 1,351 to 1,797 s each on 16 vCPUs (AMD EPYC 9755, Intel Xeon 6975P-C).", "PBEsol relaxation of a bulk metal in the DFT code (1 atoms): 7 s on 8 vCPUs (AMD EPYC).", "PBEsol relaxation of a clean slab, 2 runs (80 atoms): 63 to 334 s each on 16 vCPUs (AMD EPYC).", "PBEsol single point of a clean slab, with the search for lower states, in the DFT code (80 atoms): 290 s on 16 vCPUs (AMD EPYC).", "PBEsol states of a free atom in the DFT code (1 atoms): 28 s on 8 vCPUs (AMD EPYC).", "PBEsol points that settle a minimum, and its search for lower states, in the DFT code, 3 runs (81 atoms): 466 to 1,513 s each on 16 vCPUs (AMD EPYC, Intel Xeon).", "PBEsol points that settle a saddle, and its search for lower states, in the DFT code, 4 runs (81 atoms): 386 to 913 s each on 16 vCPUs (AMD EPYC, Intel Xeon).", "RPBE relaxation of a bulk metal in the DFT code (1 atoms): 7 s on 8 vCPUs (AMD EPYC).", "RPBE relaxation of a clean slab, 2 runs (80 atoms): 54 to 359 s each on 16 vCPUs (AMD EPYC).", "RPBE single point of a clean slab, with the search for lower states, in the DFT code (80 atoms): 329 s on 16 vCPUs (AMD EPYC).", "RPBE states of a free atom in the DFT code (1 atoms): 17 s on 8 vCPUs (AMD EPYC).", "RPBE points that settle a minimum, and its search for lower states, in the DFT code, 3 runs (81 atoms): 450 to 546 s each on 16 vCPUs (Intel Xeon).", "RPBE points that settle a saddle, and its search for lower states, in the DFT code, 4 runs (81 atoms): 670 to 981 s each on 16 vCPUs (Intel Xeon)."]}